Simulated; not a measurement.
{"formula": "CdAl4As4Se", "space_group": "R3m", "property": "Seebeck coefficient against doping and temperature", "of": {"carriers": "holes"}, "method": {"name": "Boltzmann equation at a constant relaxation time, on r²SCAN's bands with spin–orbit coupling", "program": "The DFT code and BoltzTraP2 26.3.1", "known_error": "In our only tests with gaps over 1 eV in r²SCAN, on three oxides and TiCoSb, whose gaps reach 2.2 eV, it fell short of all 14 measured coefficients, typically by a third. Our checks add no k-points between the lines that a note describes, so a value can occasionally be off by several times what they show, above all where many bands cross near an edge, as in a supercell."}, "notes": ["Each mass is that of one parabolic band with as many holes and the same conductivity or Seebeck coefficient.", "The values without an axis are for grains of all orientations side by side.", "While one sign of carrier conducts, the coefficient depends on how the relaxation time changes with energy, and not on its length. The second set of values has scattering in proportion to the density of states, which in doped crystals missed measurements by more, nearly always falling short, and sometimes had the wrong sign.", "Doping only moves the Fermi level in the static crystal's bands, which is crude at 10²¹ per cm³. Phonon drag and polarons are left out, and whether the crystal can be so doped or so heated isn't calculated.", "The remaining notes are on the crystal's structure and ground state.", "The gap in r²SCAN is typically 20 to 30% too narrow, by our tests."], "values": {"net_doping_per_cm3": [1e+18, 1e+19, 1e+20, 1e+21], "seebeck_coefficient_microvolt_per_K": {"300 K": [440, 253, 116, 54], "600 K": [582, 387, 214, 100], "900 K": [670, 472, 286, 139]}, "seebeck_coefficient_with_scattering_by_density_of_states_microvolt_per_K": {"300 K": [349, 163, 49, 23], "600 K": [475, 281, 118, 47], "900 K": [555, 359, 179, 71]}, "seebeck_coefficient_by_axis_microvolt_per_K": {"a": {"300 K": [436, 248, 110, 49], "600 K": [572, 377, 204, 95], "900 K": [659, 462, 276, 136]}, "c": {"300 K": [482, 298, 166, 71], "600 K": [647, 451, 267, 120], "900 K": [721, 524, 330, 151]}}, "conductivity_over_relaxation_time_1e18_per_ohm_m_s": {"300 K": [0.042, 0.4, 3.0, 24], "600 K": [0.031, 0.3, 2.8, 24], "900 K": [0.027, 0.27, 2.6, 24]}, "conductivity_over_relaxation_time_by_axis_1e18_per_ohm_m_s": {"a": {"300 K": [0.059, 0.55, 4.0, 28], "600 K": [0.04, 0.4, 3.5, 28], "900 K": [0.034, 0.34, 3.2, 28]}, "c": {"300 K": [0.01, 0.098, 1.0, 16], "600 K": [0.012, 0.12, 1.2, 17], "900 K": [0.014, 0.14, 1.4, 17]}}, "undoped_seebeck_coefficient_microvolt_per_K": {"900 K": -491}, "undoped_seebeck_coefficient_with_scattering_by_density_of_states_microvolt_per_K": {"900 K": -563}, "undoped_seebeck_coefficient_by_axis_microvolt_per_K": {"a": {"900 K": -486}, "c": {"900 K": -513}}, "undoped_conductivity_over_relaxation_time_1e18_per_ohm_m_s": {"900 K": 8.2e-05}, "undoped_conductivity_over_relaxation_time_by_axis_1e18_per_ohm_m_s": {"a": {"900 K": 0.0001}, "c": {"900 K": 4.4e-05}}, "undoped_carriers_of_each_sign_per_cm3": {"900 K": 880000000000000.0}, "fermi_level_below_the_valence_band_top_eV": {"300 K": [-0.07, 0.0, 0.09, 0.29], "600 K": [-0.21, -0.09, 0.05, 0.28], "900 K": [-0.38, -0.2, -0.01, 0.26]}, "conductivity_mass_in_electron_masses": {"300 K": [0.67, 0.71, 0.94, 1.2], "600 K": [0.92, 0.93, 1.0, 1.2], "900 K": [1.0, 1.0, 1.1, 1.2]}, "seebeck_mass_in_electron_masses": {"300 K": [0.66, 0.69, 0.93, 1.8], "600 K": [0.99, 1.0, 1.2, 1.8], "900 K": [1.3, 1.3, 1.4, 1.8]}, "highest_power_factor_over_relaxation_time_1e10_W_per_m_K2_s": {"300 K": 7.0, "600 K": 25, "900 K": 47}, "doping_at_that_power_factor_per_cm3": {"300 K": 1e+21, "600 K": 1e+21, "900 K": 1e+21}, "seebeck_coefficient_at_that_power_factor_microvolt_per_K": {"300 K": 54, "600 K": 100, "900 K": 139}, "with_a_coefficient_of_at_least_100_microvolt_per_K": {"highest_power_factor_over_relaxation_time_1e10_W_per_m_K2_s": {"300 K": 4.3}, "doping_at_that_power_factor_per_cm3": {"300 K": 2e+20}, "seebeck_coefficient_at_that_power_factor_microvolt_per_K": {"300 K": 100}}, "gap_of_these_bands_eV": 1.84}, "structure": {"cell": {"a": 4.05, "c": 50.354}, "sites": [["Cd", "3a", 0, 0, 0], ["Al", "3a", 0, 0, 0.1964], ["Al", "3a", 0, 0, 0.4], ["Al", "3a", 0, 0, 0.5944], ["Al", "3a", 0, 0, 0.7982], ["As", "3a", 0, 0, 0.0512], ["As", "3a", 0, 0, 0.2455], ["As", "3a", 0, 0, 0.4491], ["As", "3a", 0, 0, 0.8473], ["Se", "3a", 0, 0, 0.642]], "relaxed_in": "r²SCAN", "starting_structure": "a calculated one, made by putting other elements into a structure from the Materials Project or the Crystallography Open Database and relaxing it with the learned potential PET-OMat"}, "ground_state": {"method": "r²SCAN", "program": "dft", "energy_above_hull_meV_per_atom": 11, "magnetic_order": "none"}, "notes_on_the_results": {"notes": ["The bands have a gap of 1.84 eV, against a gap of 1.94 eV without spin–orbit coupling.", "The sums count the calculated bands' states within 1.2 eV of the band edges, with BoltzTraP2's limit on the Fermi function's argument (fd._FD_XMAX) set to 60. For the second set, our script finds the mean squared velocity at each energy in bins of 0.005 meV, on up to eight randomly shifted k-meshes.", "BoltzTraP2 interpolated the bands from 1,526 k-points that symmetry leaves distinct, and misses further points near the edges by about 1 meV. The crystal's lattice planes lie up to 16.8 Å apart, so each k-point near a band edge was put on a line of 16 across the zone, at right angles to those planes. As a check, the sums were repeated with lines of half as many, and with a Fourier series that is smoother from one line to the next, each time with other random shifts. That changes the given tables of Seebeck coefficients and conductivities by 1% or less, with a coefficient's size taken as at least 86 μV/K and at most 500.", "The undoped values hang on the gap, and the coefficient above all on the assumption that electrons and holes have the same relaxation time. At 900 K they hold only for a perfect crystal, since a real one's defects can outnumber so few carriers. At 300 and 600 K so few carriers cross the gap that they aren't given.", "The highest power factor is sought among the dopings of 10¹⁷ to 10²¹ per cm³ that give the coefficient the carriers' own sign, and leave the Fermi level within 0.5 eV of the gap. At 300, 600 and 900 K it is still rising at one of those limits. At 300 K its coefficient is under 100 μV/K in size, so the carriers' own conduction of heat would leave a poor thermoelectric."]}, "run_times": {"this_property": ["r²SCAN+SOC single point with band energies, 9 runs (10 atoms, 49 k-points): from 23 s (bands at 24 k-points) to 13 min (bands at 218 k-points) on 16 vCPUs, summing to 25 min.", "BoltzTraP2, band interpolation and Boltzmann transport, 3 runs (10 atoms, 32 bands): from 48 s (774 irreducible k-points) to 93 s (1,526 irreducible k-points) on 4 vCPUs, summing to 3.6 min.", "Together these used 6.9 vCPU-hours."]}}